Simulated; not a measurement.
{"formula": "NaVSe2", "space_group": "R-3m", "property": "orbital make-up of the electronic states", "method": {"name": "r²SCAN, with Löwdin's projections of the states", "program": "our DFT code", "known_error": "In our tests on 61 crystals, our DFT code and VASP agreed within 0.05 eV on a centre and 1 point on a share nine times in ten, but another choice of orbitals often changes a share by 10 to 60% of itself, and typically moves a centre by 0.1 eV, or by 0.3 for an early metal's d and 0.7 for a metal's p."}, "notes": ["Our DFT code projects the states on free atoms' orbitals, made orthogonal by Löwdin's method, and our own script averages over energy, so counts and shares are approximate.", "A shell's centre is the mean energy of the middle 80% of its filled states, over all its element's atoms, and its marks are the means around their 10% and 90% points. Its count includes its share of the bonds, so a formally empty shell has one too.", "Energies are from the Fermi level, and states are counted down to −17 eV. A shell may have gaps between its marks, so its centre is a mean and needn't be a level. Weight in a distant band can pull a mark far out, and the centre too.", "Densities of states are of both spins, and are converged to about 5%, except beside narrow peaks and in dips. Those at the Fermi level are averaged over about 0.1 eV, so beside a steep edge they take in its tail.", "The rest of the states lies in shells that aren't named, such as most elements' outer s, or in no orbital, as between the atoms. Most metals' empty p shells aren't projected on, so their neighbours' counts and shares take in part of that weight.", "These states are calculated without spin–orbit coupling, which would split Se 4p.", "The remaining notes are on the crystal's structure and ground state.", "Without a U, r²SCAN can turn an insulating sulfide or selenide with moments into a metal, as r²SCAN did GaV₄S₈ in our tests, though most such metals had no gap in HSE06 either.", "r²SCAN can give a metal moments that are too large, or that the real one lacks, and can choose the wrong order."], "caution": "The crystal's structure or ground state is in some doubt; see the notes after the results.", "values": {"filled_shells": {"V 3d": {"electrons_per_atom": 3.6, "centre_eV": -1.81, "lower_mark_eV": -4.4, "upper_mark_eV": -0.4}, "Se 4p": {"electrons_per_atom": 4.9, "centre_eV": -2.94, "lower_mark_eV": -4.5, "upper_mark_eV": -1.3}}, "states_at_the_fermi_level_per_eV_per_atom": 0.15, "mean_states_per_eV_per_atom_in_ranges_from_the_fermi_level": {"−1.5 to 0 eV": 0.48, "−0.3 to 0 eV": 0.28, "0 to 0.3 eV": 0.2, "0 to 1.5 eV": 0.22}, "shares_at_the_fermi_level_percent": {"V 3d": 63, "Se 4p": 34, "the rest": 2}, "states_at_the_fermi_level_per_eV_per_atom_of_its_element": {"V 3d": 0.37, "Se 4p": 0.1}}, "structure": {"cell": {"a": 3.754, "c": 20.597}, "sites": [["Na", "3a", 0, 0, 0], ["V", "3b", 0, 0, 0.5], ["Se", "6c", 0, 0, 0.2361]], "relaxed_in": "r²SCAN", "starting_structure": "a calculated one from the Materials Project"}, "ground_state": {"method": "r²SCAN", "program": "our DFT code", "energy_above_hull_meV_per_atom": 0, "magnetic_order": "ferromagnetic", "kind_of_order_is_decided_in_this_method": false}, "notes_on_the_results": {"notes": ["Within 1.5 eV of the Fermi level the density of states, per eV and atom and averaged over about 0.1 eV, is highest (1.03) at −0.75 eV. It stays above half of that from −0.88 to −0.43 eV. Unaveraged, it is under 0.002, as in a gap or a very light band, from about +0.58 to +0.93 eV.", "The remaining notes are on the crystal's structure and ground state.", "The magnetic order is undecided, since an order that lay near or below parallel spins in rougher runs has no final run on this structure.", "A distortion to a lower symmetry strains the crystal by up to 1.4%, which is averaged out in the structure that is given."]}, "run_times": {"this_property": ["Our DFT code, r²SCAN single point with density of states (8 atoms, 600 k-points, 3,240-point k-mesh for the density of states, spin-polarised): 1.7 min on 16 vCPUs (AMD EPYC)."]}}